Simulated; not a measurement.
{"formula": "In4Se3", "space_group": "Pnnm", "property": "vacancy", "of": {"defect": "Se vacancy", "site": ["Se", "4g", 0.3432, 0.4241, 0], "charge": 0}, "method": {"name": "r²SCAN+rVV10 supercell, relaxed in a fixed cell", "program": "dft", "known_error": "In 25 pure metals the vacancy's energy was 0.3 eV from the measured one on average and up to 1.1 eV off, and five vacancies other than O's in compounds with a gap were 0.2 to 1.1 eV too low; no alloy or metallic compound was checked, and of magnetic compounds only two oxides, whose O vacancies were 0.3 and 0.9 eV too high."}, "notes": ["It is in a supercell of 84 atoms that repeats every 12.3 Å.", "In the compound the chemical potential of Se is at most its element's, and wherever it is lower, the vacancy costs less by as much.", "Only the neutral defect was calculated, though in a crystal with a gap a charged one may cost less.", "An element's sites are numbered in the order in which the structure lists them."], "caution": "The crystal's structure or ground state is in some doubt; see the notes after the results.", "values": {"formation_energy_with_its_atom_put_in_its_element_eV": 2.25, "element_as": "trigonal Se (space group P3_121)", "change_of_net_moment_muB": 0.0}, "structure": {"cell": {"a": 12.369, "b": 15.302, "c": 4.099}, "sites": [["In", "4g", 0.0251, 0.1865, 0], ["In", "4g", 0.1048, 0.4253, 0], ["In", "4g", 0.1434, 0.0327, 0], ["In", "4g", 0.1607, 0.7099, 0], ["Se", "4g", 0.3432, 0.4241, 0], ["Se", "4g", 0.3484, 0.0957, 0], ["Se", "4g", 0.3609, 0.7704, 0]], "relaxed_in": "r²SCAN+rVV10", "starting_structure": "a calculated one from the Materials Project"}, "ground_state": {"method": "r²SCAN+rVV10", "program": "dft", "energy_above_hull_meV_per_atom": 9, "magnetic_order": "none"}, "notes_on_the_results": {"notes": ["Of the sites that DFT relaxed, the cheapest is Se1. With no atom moved, it would take 2.88 eV in a run without spin, and perhaps far less with spin.", "Relaxing moves the nearest atoms: 3 In by between 0.48 Å inwards and 0.58 Å outwards. The only distance that shortens by 0.4 Å or more, to under 3.6 Å, is In–In, from 4.10 to 3.09 Å.", "The crystal's gap in r²SCAN+rVV10 is 0.41 eV, and the vacancy leaves no level deep in it, and no free electrons or holes. Its filled levels lie in the valence band or near it, so any electrons that it frees lie that low, which doesn't rule out a deep donor.", "A learned potential (PET-OMat) gave DFT its first guesses, and found no other low minimum by pushing the atoms around this vacancy. From the undistorted crystal, DFT reached the same energy. Also relaxed: Se3 from a pushed guess, 0.04 eV higher (its largest move is In's 0.77 Å and its shortest new contact is In–Se at 2.91 Å); Se3 from its first guess, 0.11 eV higher (its largest move is In's 0.79 Å and its shortest new contact is In–Se at 3.00 Å); Se2, 0.15 eV higher (its largest move is In's 0.50 Å and its shortest new contact is In–In at 3.22 Å).", "The remaining notes are on the crystal's structure and ground state.", "In r²SCAN+rVV10, a gap as narrow as this crystal's is often half the real one, or less."]}, "run_times": {"this_property": ["The learned potential PET-OMat, relaxations of a supercell with a vacancy (83 atoms, 3 defect positions): 72 s on 16 vCPUs (AMD EPYC).", "r²SCAN+rVV10 relaxation in a fixed cell, 8 runs (4 k-points): from 46 s (84 atoms, 7 steps) to 2.3 min (83 atoms, 9 steps) on 16 vCPUs, summing to 9.8 min.", "r²SCAN+rVV10 single point, 21 runs: from 22 s (83 atoms, 4 k-points) to 6.7 min (83 atoms, 3×3×3 k-mesh) on 16 vCPUs, summing to 25 min.", "r²SCAN+rVV10 single point, 2 runs (28 atoms): 24 s (12 k-points) and 47 s (81 k-points) on 4 vCPUs (Intel Xeon 6975P-C).", "Together these used 9.6 vCPU-hours.", "Its runs, timed or not, include those on the perfect crystal, but not any shared ones behind its element's energy."]}}